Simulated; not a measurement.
{"formula": "La2Fe2O5S2", "space_group": "C2/m", "property": "orbital make-up of the electronic states", "method": {"name": "r²SCAN, with Löwdin's projections of the states", "program": "our DFT code", "known_error": "In our tests on 61 crystals, our DFT code and VASP agreed within 0.05 eV on a centre and 1 point on a share nine times in ten, but another choice of orbitals often changes a share by 10 to 60% of itself, and typically moves a centre by 0.1 eV, or by 0.3 for an early metal's d and 0.7 for a metal's p."}, "notes": ["Our DFT code projects the states on free atoms' orbitals, made orthogonal by Löwdin's method, and our own script averages over energy, so counts and shares are approximate.", "A shell's centre is the mean energy of the middle 80% of its filled states, over all its element's atoms, and its marks are the means around their 10% and 90% points. Its count includes its share of the bonds, so a formally empty shell has one too.", "What a shell has below the lowest energy that is counted, as in the 2s bands of N, O and F, is left out, so its count can be short.", "Energies are from the valence-band top, and states are counted down to −12 eV. A shell may have gaps between its marks, so its centre is a mean and needn't be a level. Weight in a distant band can pull a mark far out, and the centre too.", "The shares of the highest filled and the lowest empty state are means over any states that are degenerate with them. Those within 0.3 eV can differ, since a flatter band nearby can outweigh that state.", "The rest of the states lies in shells that aren't named, such as most elements' outer s, or in no orbital, as between the atoms. Most metals' empty p shells aren't projected on, so their neighbours' counts and shares take in part of that weight.", "The d shell of La is wide enough to take in part of the neighbours' states, so its weight in the filled states can be too high.", "The f shell of La is empty in the free atom, so its count is mixed in from other states, and its weight in the filled states depends much on the projection.", "The remaining notes are on the crystal's structure and ground state.", "r²SCAN can choose the wrong magnetic order, or give one to a crystal that really has none."], "caution": "The crystal's structure or ground state is in some doubt; see the notes after the results.", "structure": {"cell": {"a": 5.545, "b": 5.571, "c": 12.201, "beta": 94.72}, "sites": [["La", "4i", 0.4374, 0, 0.6955], ["Fe", "4i", 0.0287, 0, 0.1442], ["O", "2a", 0, 0, 0], ["O", "8j", 0.2129, 0.2523, 0.8013], ["S", "4i", 0.0797, 0, 0.4257]], "relaxed_in": "r²SCAN", "starting_structure": "a calculated one from the Alexandria database"}, "values": {"filled_shells": {"La 5d": {"electrons_per_atom": 1.3, "centre_eV": -2.97, "lower_mark_eV": -5.7, "upper_mark_eV": -0.8}, "La 4f": {"electrons_per_atom": 0.2, "centre_eV": -1.89, "lower_mark_eV": -4.1, "upper_mark_eV": -0.4}, "Fe 3d": {"electrons_per_atom": 5.8, "centre_eV": -3.44, "lower_mark_eV": -5.3, "upper_mark_eV": -0.7}, "O 2p": {"electrons_per_atom": 4.9, "centre_eV": -2.52, "lower_mark_eV": -5.0, "upper_mark_eV": -0.7}, "S 3p": {"electrons_per_atom": 4.3, "centre_eV": -2.46, "lower_mark_eV": -4.7, "upper_mark_eV": -0.3}}, "shares_within_0.3_eV_of_the_valence_band_top_percent": {"S 3p": 42, "O 2p": 35, "Fe 3d": 15, "La 5d": 3, "La 4f": 2, "the rest": 4}, "shares_within_0.3_eV_of_the_conduction_band_bottom_percent": {"Fe 3d": 71, "S 3p": 10, "O 2p": 7, "La 5d": 5, "La 4f": 1, "the rest": 6}, "shares_of_the_highest_filled_state_percent": {"S 3p": 70, "O 2p": 21, "Fe 3d": 3, "La 4f": 1, "La 5d": 1, "the rest": 3}, "shares_of_the_lowest_empty_state_percent": {"S 3p": 30, "Fe 3d": 28, "La 5d": 19, "O 2p": 6, "the rest": 18}}, "ground_state": {"method": "r²SCAN", "program": "our DFT code", "energy_above_hull_meV_per_atom": 166, "magnetic_order": "antiferromagnetic"}, "notes_on_the_results": {"notes": ["The remaining notes are on the crystal's structure and ground state.", "Without a U, the gap in r²SCAN of a compound with moments on an open d shell can be several times too narrow."]}, "run_times": {"this_property": ["Our DFT code, r²SCAN single point with density of states (22 atoms, 75 k-points, 500-point k-mesh for the density of states, spin-polarised): 1.7 min on 16 vCPUs (AMD EPYC)."]}}